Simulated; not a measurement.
{"formula": "RaEuHfSnO6", "space_group": "F-43m", "property": "Mössbauer parameters", "of": {"nucleus": "151Eu"}, "method": {"name": "r²SCAN", "program": "dft", "known_error": "In our tests its isomer shifts missed 26 measured ones by 1.3 mm/s on average, of a range of 14."}, "notes": ["The parameters are for atoms at rest. Velocities are for the γ ray of 21.54 keV.", "The isomer shift is against EuF₃, from the density at the nucleus by a straight line that is fitted to the measured shifts of 26 sites. It spreads the shifts of Eu(II) about half as widely again as they are measured. For Eu(III) it has held only in oxides and a fluoride. Beside Cl and Br, r²SCAN left that ion partly divalent, and its shift 4 mm/s too low.", "The values leave out spin–orbit coupling.", "The remaining notes are on the crystal's structure and ground state.", "Nearly all the compounds of Ra from which the hull is built are copies of like elements' compounds, so a missing competing phase is likelier than usual.", "r²SCAN can make the volume of a compound of divalent Eu 5% too small.", "Going by its formulas, the lowest mixture of competing phases holds more trivalent Eu than the crystal does. r²SCAN binds that ion too weakly, and so puts the crystal too low against that mixture, by up to about 50 meV per atom.", "r²SCAN puts europium's filled 4f states too high, so the real gap may be much wider than r²SCAN's.", "With spin–orbit coupling a gap in r²SCAN is usually too narrow, so it needn't be nearer the real one than the gap without.", "r²SCAN can choose the wrong magnetic order, or give one to a crystal that really has none."], "structure": {"cell": {"a": 8.286}, "sites": [["Ra", "4a", 0, 0, 0], ["Eu", "4b", 0.5, 0.5, 0.5], ["Hf", "4c", 0.25, 0.25, 0.25], ["Sn", "4d", 0.75, 0.75, 0.75], ["O", "24g", 0.5007, 0.25, 0.25]], "relaxed_in": "r²SCAN", "starting_structure": "a guess, made by putting other elements into another crystal's structure, with its cell estimated from like compounds, by learned potentials and a fit to DFT's volumes"}, "values": {"sites": {"Eu": {"isomer_shift_mm_per_s": -15.5, "quadrupole_coupling_mm_per_s": 0}}}, "ground_state": {"method": "r²SCAN", "program": "dft", "energy_above_hull_meV_per_atom": 63, "magnetic_order": "ferromagnetic"}, "notes_on_the_results": {"notes": ["No hyperfine field is given, since in our tests at Eu and Gd its contact part was 3 to 8 times the whole measured field."]}, "run_times": {"this_property": ["r²SCAN single point with electric field gradients (10 atoms, 8×8×8 k-mesh, spin-polarised): 96 s on 4 vCPUs (Intel Xeon)."]}}